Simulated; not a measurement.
{"formula": "Tl2USbTe4", "space_group": "P2/m", "property": "magnetic ground state among collinear orders", "method": {"name": "r²SCAN+rVV10", "program": "dft", "known_error": "On compounds of Ce, Yb and the actinides in our tests, it told rightly whether a magnet has a net moment or is an antiferromagnet in 29 of 41, and gave moments to 30 of 43 that have no magnetic order. Its competing phases and elements may have used any of our builds. Put on one zero, their energies agreed within 0.13 meV per atom in nine of ten, but about one magnetic run in fifty ended in another state."}, "notes": ["The moments are spins alone, and a site's is that within a sphere whose radius is about 0.4 of its atom's shortest bond.", "A label such as Te1 counts that element's sites, in the structure's order.", "The values with spin–orbit coupling rest on a further run, with no atom moved and the spins started along c. All the others leave it out. A small change in an actinide's spin doesn't show that the coupling matters little.", "A partly filled 5f shell has several states in r²SCAN, and a calculation can end in one that is up to 0.1 eV per atom above the lowest, with another gap and another ranking of the magnetic orders. In our tests, r²SCAN's volumes for metals with moments on uranium ran from 4% too small to 7% too large.", "The moments on uranium are the spins alone, without the orbital moment, which opposes the spin and is usually as large or larger. The real moments on uranium, and their order, may be quite different, and in many such metals they vanish.", "DFT can miss strong correlation in the 5f bands of uranium, so the real states at the Fermi level may be quite different.", "r²SCAN+rVV10 can give a metal moments that are too large, or that the real one lacks, and can choose the wrong order."], "caution": "Some of these results are doubtful; see the notes after them.", "values": {"magnetic_order": "antiferromagnetic", "kind_of_order_is_decided_in_this_method": false, "net_moment_μB_per_formula_unit": 0.0, "site_moments_μB": {"U": [2.76, -2.76], "Te1": [0.03, -0.03]}, "with_spin_orbit": {"sizes_of_spin_moments_μB": {"U": 2.55}}, "without_it_on_the_same_k_points": {"sizes_of_spin_moments_μB": {"U": 2.75}}, "list_of_orders": null}, "structure": {"cell": {"a": 7.855, "b": 4.476, "c": 8.345, "beta": 107.89}, "sites": [["Tl", "1a", 0, 0, 0], ["Tl", "1e", 0.5, 0.5, 0], ["U", "1f", 0, 0.5, 0.5], ["Sb", "1g", 0.5, 0, 0.5], ["Te", "2m", 0.2449, 0, 0.7207], ["Te", "2n", 0.2655, 0.5, 0.2825]], "relaxed_in": "r²SCAN+rVV10", "starting_structure": "a calculated one from the Alexandria database"}, "ground_state": {"method": "r²SCAN+rVV10", "program": "dft", "energy_above_hull_meV_per_atom": 36}, "notes_on_the_results": {"notes": ["The magnetic order is undecided, since the lowest states are too close to rank with confidence. One of them has a net moment of 3.0 μB per formula unit, and the values are for another. Spins are parallel out to 4.48 Å, and opposed in all of the U–U pairs at 7.85 Å and in none at 8.35 Å. The spins form alternating (100) layers, 7.5 Å apart.", "This is the lowest state found from nine collinear starts. With the two compared states relaxed and with the full k-points, this state lies 3.6 meV per U below parallel spins.", "The rougher runs and the final ones disagree, so the differences from parallel spins in the rougher runs aren't couplings of the spins, and the order is in doubt.", "Two rougher runs on one structure, from the same starting spins, ended 84 meV per atom apart, probably in different states of the electrons, so the differences between the crystal's magnetic orders are in doubt.", "The ground state's bands, in r²SCAN+rVV10, touch or overlap only slightly, and that functional can close a real gap."]}}